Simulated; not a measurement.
{"formula": "La3In5O12", "space_group": "Ia-3d", "property": "electric field gradients and quadrupole couplings", "method": {"name": "r²SCAN", "program": "dft", "known_error": "In our tests on 74 crystals, 83 quadrupole couplings of various elements lay typically 10% from the measured ones, and within 25% four times in five, though small ones can be far off."}, "notes": ["The gradients are for atoms at rest. Vzz is the tensor's principal value of largest size. A coupling is the size of eQVzz/h, for the isotope's tabulated quadrupole moment Q (Stone, IAEA, INDC(NDS)-0833, 2021). A site's number counts its element's sites in the structure's order.", "Spin–orbit coupling is left out, which can move the gradients at and beside In. In our tests it moved some heavy elements' by next to nothing, and Bi's in Bi₂Se₃ by over half.", "The remaining notes are on the crystal's structure and ground state.", "The gap in r²SCAN is typically 20 to 30% too narrow, by our tests."], "structure": {"cell": {"a": 13.368}, "sites": [["La", "24c", 0.125, 0, 0.25], ["In", "16a", 0, 0, 0], ["In", "24d", 0.375, 0, 0.25], ["O", "96h", 0.0242, 0.0587, 0.6503]], "relaxed_in": "r²SCAN", "starting_structure": "a calculated one from the Alexandria database"}, "values": {"sites": {"La": {"Vzz_1e21_V_per_m2": 5.52, "asymmetry": 0.28, "isotope": "139La", "quadrupole_coupling_size_MHz": 27.5, "highest_NQR_line_MHz": 5.85}, "In1": {"Vzz_1e21_V_per_m2": -4.74, "asymmetry": 0.0, "Vzz_axis": "along ⟨111⟩", "isotope": "115In", "quadrupole_coupling_size_MHz": 88.6, "highest_NQR_line_MHz": 14.8}, "In2": {"Vzz_1e21_V_per_m2": -8.35, "asymmetry": 0.0, "Vzz_axis": "along ⟨100⟩", "isotope": "115In", "quadrupole_coupling_size_MHz": 156, "highest_NQR_line_MHz": 26.0}, "O": {"Vzz_1e21_V_per_m2": 5.72, "asymmetry": 0.71, "isotope": "17O", "quadrupole_coupling_size_MHz": 3.54, "highest_NQR_line_MHz": 0.983}}}, "ground_state": {"method": "r²SCAN", "program": "dft", "energy_above_hull_meV_per_atom": 46, "magnetic_order": "none"}, "notes_on_the_results": {"notes": ["By Löwdin's projections, In1's p orbital along the axis of Vzz holds 0.42 electrons, and the two across it 0.39 each on average; In2's p orbital along the axis of Vzz holds 0.44 electrons, and the two across it 0.39 each on average. These counts move charge from anions to cations, so they compare only between sites with like neighbours, and to about 0.03 electron. In our tests an imbalance of under 0.2 electron followed the gradient poorly."]}, "run_times": {"this_property": ["r²SCAN single point with electric field gradients (80 atoms, 32 k-points): 66 s on 16 vCPUs (Intel Xeon).", "r²SCAN single point (80 atoms, 32 k-points): 82 s on 16 vCPUs (Intel Xeon).", "Together these used 39 vCPU-minutes."]}}